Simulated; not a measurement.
{"formula": "Ca2Mg(NO3)6·12H2O", "space_group": "R-3", "property": "Bader charges", "method": {"name": "r²SCAN+rVV10, with Bader's analysis of the density", "program": "our DFT code", "known_error": "In our tests on over 100 crystals, our DFT code's and VASP's mean charges of an element differed by 0.01 e in the median, and by about 0.3 e at most, in perchlorates, where our DFT code's match a calculation with all the electrons."}, "notes": ["Sites are numbered by element in the order of the structure's list, and are given only where an element's atoms differ by 0.05 e or more.", "A Bader charge is not an oxidation state: in a salt it's usually smaller, and in an alloy it also counts how the atoms share the space.", "Our own script averages the atoms' charges, and gives any maximum of the density on a bond between two like atoms of a non-metal or metalloid to those atoms.", "The remaining notes are on the crystal's structure and ground state.", "In a crystal of molecules, the gap in r²SCAN+rVV10 was typically 35 to 45% narrower than by G₀W₀ in our tests."], "structure": {"cell": {"a": 10.261, "c": 19.243}, "sites": [["Ca", "6c", 0, 0, 0.2843], ["Mg", "3a", 0, 0, 0], ["N", "18f", 0.0537, 0.4618, 0.882], ["H", "18f", 0.0082, 0.2198, 0.3821], ["H", "18f", 0.0444, 0.5156, 0.6374], ["H", "18f", 0.0769, 0.2175, 0.5955], ["H", "18f", 0.0877, 0.8714, 0.8968], ["O", "18f", 0.026, 0.8463, 0.8073], ["O", "18f", 0.0278, 0.7594, 0.4756], ["O", "18f", 0.0555, 0.5429, 0.9319], ["O", "18f", 0.0801, 0.8705, 0.6362], ["O", "18f", 0.0846, 0.1971, 0.9432]], "relaxed_in": "r²SCAN+rVV10", "starting_structure": "a calculated one from the Materials Cloud three-dimensional crystals database, as copied in the data set Massive Atomic Diversity"}, "values": {"mean_charges_e": {"Ca": 1.65, "Mg": 1.78, "N": 0.89, "H": 0.64, "O": -0.86}, "charges_of_unlike_sites_e": {"O1": -0.6, "O2": -0.52, "O3": -0.6, "O4": -1.27, "O5": -1.3}, "mean_basin_volumes_Å3": {"Ca": 11.2, "Mg": 4.7, "N": 5.6, "H": 1.8, "O": 15.8}}, "ground_state": {"method": "r²SCAN+rVV10", "program": "our DFT code", "energy_above_hull_meV_per_atom": 0, "magnetic_order": "none"}, "run_times": {"this_property": ["Our DFT code, r²SCAN+rVV10 single point with Bader charges (63 atoms, 81 k-points): 16 s on 16 vCPUs (AMD EPYC)."]}}